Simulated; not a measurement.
{"formula": "Sc2WB6", "space_group": "P6/mmm", "property": "electric field gradients and quadrupole couplings", "method": {"name": "r²SCAN", "program": "dft", "known_error": "In our tests on 74 crystals, 83 quadrupole couplings of various elements lay typically 10% from the measured ones, and within 25% four times in five, though small ones can be far off."}, "notes": ["The gradients are for atoms at rest. Vzz is the tensor's principal value of largest size. A coupling is the size of eQVzz/h, for the isotope's tabulated quadrupole moment Q (Stone, IAEA, INDC(NDS)-0833, 2021).", "Spin–orbit coupling is left out, which can move the gradients at and beside W. In our tests it moved some heavy elements' by next to nothing, and Bi's in Bi₂Se₃ by over half.", "We haven't compared a gradient at W with measurement, so the known error doesn't cover it."], "caution": "Some of these results are doubtful; see the notes after them.", "values": {"sites": {"Sc": {"Vzz_1e21_V_per_m2": 0.9, "asymmetry": 0.0, "isotope": "45Sc", "quadrupole_coupling_size_MHz": 4.79, "highest_NQR_line_MHz": 1.03}, "W": {"Vzz_1e21_V_per_m2": 20.2, "asymmetry": 0.0}, "B": {"Vzz_1e21_V_per_m2": -0.5, "asymmetry": 0.58, "Vzz_axis": "at right angles to c", "isotope": "11B", "quadrupole_coupling_size_MHz": 0.489, "highest_NQR_line_MHz": 0.258}}}, "structure": {"cell": {"a": 5.339, "c": 3.382}, "sites": [["Sc", "2c", "1/3", "2/3", 0], ["W", "1a", 0, 0, 0], ["B", "6k", 0.3293, 0, 0.5]], "relaxed_in": "r²SCAN", "starting_structure": "a calculated one from the Alexandria database"}, "ground_state": {"method": "r²SCAN", "program": "dft", "energy_above_hull_meV_per_atom": 39, "magnetic_order": "none"}, "notes_on_the_results": {"notes": ["By Löwdin's projections, B's p orbital along the axis of Vzz holds 0.88 electrons, and the two across it 0.88 each on average. These counts move charge from anions to cations, so they compare only between sites with like neighbours, and to about 0.03 electron. In our tests an imbalance of under 0.2 electron followed the gradient poorly.", "At Sc and W, a coarser mesh of k-points may change the gradient by up to a quarter, or by 0.04 × 10²¹ V/m² where it is small.", "The remaining notes are on the crystal's structure and ground state.", "The crystal lies 39 meV per atom above another structure of this formula, one from our own calculations in space group R-3m."]}, "run_times": {"this_property": ["r²SCAN single point with electric field gradients (9 atoms, 5,400 k-points): 7 s on 16 vCPUs (AMD EPYC).", "r²SCAN single point with electric field gradients (9 atoms, 2,736 k-points): 11 s on 4 vCPUs (AMD EPYC).", "r²SCAN single point (9 atoms, 1,215 k-points): 9 s on 4 vCPUs (AMD EPYC).", "Together these used 3.2 vCPU-minutes."]}}